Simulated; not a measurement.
{"series": "the step X–H + H in a bond of the channel → bare X + H₂, in a cell of charge +1 (X is the site's own atom), at the dangling bonds in a stack of Al₂O₃ on In-terminated InAs(001)", "what_changes": "the site", "about": "These values are gathered from the members' own records, and the series may have further members that aren't given here. A pair of members is compared in the methods that have both. The methods disagree on it if two put it in opposite orders, each by more than any stated margin, and it's otherwise too close to tell if one is within that margin. Signs are counted likewise. A percentage is null where the mean size is within the margin. Agreement between methods doesn't show that they're right.", "quantities": [{"quantity": "the barrier from the start, in eV", "methods_and_checks": ["Plane-wave PAW DFT, with waves that fade out about a cutoff of 510 eV and end at 561, the one k-point (¼, ¼, ¼) and 0.01 eV of Gaussian smearing. A learned potential proposed each route, and r²SCAN and HSE06 each relaxed its ends and its elastic band, unless a member's note says otherwise. The other hybrids are single points on HSE06's path, and the other functionals on r²SCAN's. Each member has its own lowest route, so the partner atoms can differ, as well as what the series changes. A route has a start and an end. Each is this route's own local minimum, with the reactants or the products side by side, and their lowest form can lie well under it. A site alone was relaxed once from the clean stack's structure, with no search for lower forms. Against 10 measured activation energies of H₂'s reaction with dangling bonds and of the H's loss, with zero-point terms, HSE06 was 0.35 eV off on average (16% of their size). That missed our marks, but beat predicting no change between like cases. The others' mean misses were: HISS 0.36 eV (17%), r²SCAN 0.39 eV (18%). At the Si and Ge of a channel, its barriers counted from H₂ in the gas were on average 0.33 eV too low (21%), and its energies to free an H atom 0.48 eV too high (18%). Some of the measured barriers count from H₂ dissolved in the oxide, which could move that first error by 0.1 eV (6%) either way. Those are all in Si, SiGe, SiC or SiO₂, and no other material's, passivant's or step's energy was checked. For Al₂O₃ on In-terminated InAs(001), the HSE06 barrier for holes from InAs into amorphous Al₂O₃, as a mean over its interfaces, is 0.59 eV (22%) under the median of 2 laboratories' measurements. For Al₂O₃ on In-terminated InAs(001), the HSE06 barrier for electrons from the valence edge of InAs into amorphous Al₂O₃, as a mean over its interfaces, is 0.10 eV (3%) under the median of 2 laboratories' measurements. "], "members": [{"member": "a dangling bond on In, backed by two As and one O, at H112, 0.7 Å into the InAs from interface 2, the lower cation-terminated (001) face of InAs under Al₂O₃", "HSE06": 0.68, "HISS": 0.84, "r²SCAN": 0.62}, {"member": "a dangling bond on In, backed by two As and two O, at H100, 1.0 Å into the InAs from interface 1, the upper cation-terminated (001) face of InAs under Al₂O₃", "note": "In HSE06 and r²SCAN H258 starts on As76 alone, and not midway in a bond. In r²SCAN an atom over 5 Å away moves by over 0.4 Å between the ends, so the energies may include a change in the stack itself. The two paths differ in whether In85–O92 changes, so some of the functionals' spread may come from that.", "HSE06": 0.66, "HISS": 0.82, "r²SCAN": 0.58}], "agreement": {"margin": 0.05, "all methods": {"on_each_member's_sign": {"agree": 2, "disagree": 0}, "on_each_pair's_order": {"agree": 0, "disagree": 0, "too_close_to_tell": 1}}, "HISS against HSE06": {"on_each_member's_sign": {"agree": 2, "disagree": 0}, "on_each_pair's_order": {"agree": 0, "disagree": 0, "too_close_to_tell": 1}, "mean_difference": 0.16, "mean_absolute_difference_as_percent_of_the_mean_size": 23.9, "mean_absolute_difference_in_changes_between_members_as_percent_of_their_mean_size": null}, "r²SCAN against HSE06": {"on_each_member's_sign": {"agree": 2, "disagree": 0}, "on_each_pair's_order": {"agree": 0, "disagree": 0, "too_close_to_tell": 1}, "mean_difference": -0.07, "mean_absolute_difference_as_percent_of_the_mean_size": 10.4, "mean_absolute_difference_in_changes_between_members_as_percent_of_their_mean_size": null}}}, {"quantity": "the reverse barrier, in eV", "methods_and_checks": ["Plane-wave PAW DFT, with waves that fade out about a cutoff of 510 eV and end at 561, the one k-point (¼, ¼, ¼) and 0.01 eV of Gaussian smearing. A learned potential proposed each route, and r²SCAN and HSE06 each relaxed its ends and its elastic band, unless a member's note says otherwise. The other hybrids are single points on HSE06's path, and the other functionals on r²SCAN's. Each member has its own lowest route, so the partner atoms can differ, as well as what the series changes. A route has a start and an end. Each is this route's own local minimum, with the reactants or the products side by side, and their lowest form can lie well under it. A site alone was relaxed once from the clean stack's structure, with no search for lower forms. Against 10 measured activation energies of H₂'s reaction with dangling bonds and of the H's loss, with zero-point terms, HSE06 was 0.35 eV off on average (16% of their size). That missed our marks, but beat predicting no change between like cases. The others' mean misses were: HISS 0.36 eV (17%), r²SCAN 0.39 eV (18%). At the Si and Ge of a channel, its barriers counted from H₂ in the gas were on average 0.33 eV too low (21%), and its energies to free an H atom 0.48 eV too high (18%). Some of the measured barriers count from H₂ dissolved in the oxide, which could move that first error by 0.1 eV (6%) either way. Those are all in Si, SiGe, SiC or SiO₂, and no other material's, passivant's or step's energy was checked. For Al₂O₃ on In-terminated InAs(001), the HSE06 barrier for holes from InAs into amorphous Al₂O₃, as a mean over its interfaces, is 0.59 eV (22%) under the median of 2 laboratories' measurements. For Al₂O₃ on In-terminated InAs(001), the HSE06 barrier for electrons from the valence edge of InAs into amorphous Al₂O₃, as a mean over its interfaces, is 0.10 eV (3%) under the median of 2 laboratories' measurements. "], "members": [{"member": "a dangling bond on In, backed by two As and one O, at H112, 0.7 Å into the InAs from interface 2, the lower cation-terminated (001) face of InAs under Al₂O₃", "HSE06": 1.49, "HISS": 1.61, "r²SCAN": 1.44}, {"member": "a dangling bond on In, backed by two As and two O, at H100, 1.0 Å into the InAs from interface 1, the upper cation-terminated (001) face of InAs under Al₂O₃", "note": "In HSE06 and r²SCAN H258 starts on As76 alone, and not midway in a bond. In r²SCAN an atom over 5 Å away moves by over 0.4 Å between the ends, so the energies may include a change in the stack itself. The two paths differ in whether In85–O92 changes, so some of the functionals' spread may come from that.", "HSE06": 1.64, "HISS": 1.73, "r²SCAN": 1.6}], "agreement": {"margin": 0.05, "all methods": {"on_each_member's_sign": {"agree": 2, "disagree": 0}, "on_each_pair's_order": {"agree": 1, "disagree": 0}}, "HISS against HSE06": {"on_each_member's_sign": {"agree": 2, "disagree": 0}, "on_each_pair's_order": {"agree": 1, "disagree": 0}, "mean_difference": 0.105, "mean_absolute_difference_as_percent_of_the_mean_size": 6.7, "mean_absolute_difference_in_changes_between_members_as_percent_of_their_mean_size": 20.0}, "r²SCAN against HSE06": {"on_each_member's_sign": {"agree": 2, "disagree": 0}, "on_each_pair's_order": {"agree": 1, "disagree": 0}, "mean_difference": -0.045, "mean_absolute_difference_as_percent_of_the_mean_size": 2.9, "mean_absolute_difference_in_changes_between_members_as_percent_of_their_mean_size": 6.7}}}, {"quantity": "the reaction energy, in eV", "methods_and_checks": ["Plane-wave PAW DFT, with waves that fade out about a cutoff of 510 eV and end at 561, the one k-point (¼, ¼, ¼) and 0.01 eV of Gaussian smearing. A learned potential proposed each route, and r²SCAN and HSE06 each relaxed its ends and its elastic band, unless a member's note says otherwise. The other hybrids are single points on HSE06's path, and the other functionals on r²SCAN's. Each member has its own lowest route, so the partner atoms can differ, as well as what the series changes. A route has a start and an end. Each is this route's own local minimum, with the reactants or the products side by side, and their lowest form can lie well under it. A site alone was relaxed once from the clean stack's structure, with no search for lower forms. Against 10 measured activation energies of H₂'s reaction with dangling bonds and of the H's loss, with zero-point terms, HSE06 was 0.35 eV off on average (16% of their size). That missed our marks, but beat predicting no change between like cases. The others' mean misses were: HISS 0.36 eV (17%), r²SCAN 0.39 eV (18%). At the Si and Ge of a channel, its barriers counted from H₂ in the gas were on average 0.33 eV too low (21%), and its energies to free an H atom 0.48 eV too high (18%). Some of the measured barriers count from H₂ dissolved in the oxide, which could move that first error by 0.1 eV (6%) either way. Those are all in Si, SiGe, SiC or SiO₂, and no other material's, passivant's or step's energy was checked. For Al₂O₃ on In-terminated InAs(001), the HSE06 barrier for holes from InAs into amorphous Al₂O₃, as a mean over its interfaces, is 0.59 eV (22%) under the median of 2 laboratories' measurements. For Al₂O₃ on In-terminated InAs(001), the HSE06 barrier for electrons from the valence edge of InAs into amorphous Al₂O₃, as a mean over its interfaces, is 0.10 eV (3%) under the median of 2 laboratories' measurements. "], "members": [{"member": "a dangling bond on In, backed by two As and one O, at H112, 0.7 Å into the InAs from interface 2, the lower cation-terminated (001) face of InAs under Al₂O₃", "HSE06": -0.81, "HISS": -0.76, "r²SCAN": -0.82}, {"member": "a dangling bond on In, backed by two As and two O, at H100, 1.0 Å into the InAs from interface 1, the upper cation-terminated (001) face of InAs under Al₂O₃", "note": "In HSE06 and r²SCAN H258 starts on As76 alone, and not midway in a bond. In r²SCAN an atom over 5 Å away moves by over 0.4 Å between the ends, so the energies may include a change in the stack itself. The two paths differ in whether In85–O92 changes, so some of the functionals' spread may come from that.", "HSE06": -0.97, "HISS": -0.91, "r²SCAN": -1.01}], "agreement": {"margin": 0.05, "all methods": {"on_each_member's_sign": {"agree": 2, "disagree": 0}, "on_each_pair's_order": {"agree": 1, "disagree": 0}}, "HISS against HSE06": {"on_each_member's_sign": {"agree": 2, "disagree": 0}, "on_each_pair's_order": {"agree": 1, "disagree": 0}, "mean_difference": 0.055, "mean_absolute_difference_as_percent_of_the_mean_size": 6.2, "mean_absolute_difference_in_changes_between_members_as_percent_of_their_mean_size": 6.2}, "r²SCAN against HSE06": {"on_each_member's_sign": {"agree": 2, "disagree": 0}, "on_each_pair's_order": {"agree": 1, "disagree": 0}, "mean_difference": -0.025, "mean_absolute_difference_as_percent_of_the_mean_size": 2.8, "mean_absolute_difference_in_changes_between_members_as_percent_of_their_mean_size": 18.8}}}]}